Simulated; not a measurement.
{"formula": "YTa3O9", "space_group": "Pnma", "property": "electric field gradients and quadrupole couplings", "method": {"name": "r²SCAN", "program": "dft", "known_error": "In our tests on 74 crystals, 83 quadrupole couplings of various elements lay typically 10% from the measured ones, and within 25% four times in five, though small ones can be far off."}, "notes": ["The gradients are for atoms at rest. Vzz is the tensor's principal value of largest size. A coupling is the size of eQVzz/h, for the isotope's tabulated quadrupole moment Q (Stone, IAEA, INDC(NDS)-0833, 2021). A site's number counts its element's sites in the structure's order.", "Spin–orbit coupling is left out, which can move the gradients at and beside Ta. In our tests it moved some heavy elements' by next to nothing, and Bi's in Bi₂Se₃ by over half.", "The remaining notes are on the crystal's structure and ground state.", "In a wide-gap oxide of Ti, V, Nb, Ta, Mo or W, the gap in r²SCAN is typically 0 to 15% below the measured edge of absorption, by our tests."], "caution": "Some of these results are doubtful; see the notes after them.", "structure": {"cell": {"a": 6.412, "b": 7.572, "c": 12.471}, "sites": [["Y", "4c", 0.0576, 0.25, 0.4671], ["Ta", "4a", 0, 0, 0], ["Ta", "8d", 0.1999, 0.0025, 0.7125], ["O", "4c", 0.1567, 0.25, 0.6678], ["O", "4c", 0.3009, 0.25, 0.1923], ["O", "4c", 0.4267, 0.25, 0.4719], ["O", "8d", 0.0115, 0.0465, 0.8427], ["O", "8d", 0.1088, 0.0375, 0.3316], ["O", "8d", 0.2043, 0.5311, 0.536]], "relaxed_in": "r²SCAN", "starting_structure": "a calculated one from the Alexandria database"}, "values": {"sites": {"Y": {"Vzz_1e21_V_per_m2": 7.91, "asymmetry": 0.66}, "Ta1": {"Vzz_1e21_V_per_m2": -25.8, "asymmetry": 0.93, "isotope": "181Ta", "quadrupole_coupling_size_MHz": 1975, "highest_NQR_line_MHz": 384}, "Ta2": {"Vzz_1e21_V_per_m2": -29.6, "asymmetry": 0.72, "isotope": "181Ta", "quadrupole_coupling_size_MHz": 2269, "highest_NQR_line_MHz": 459}, "O1": {"Vzz_1e21_V_per_m2": -3.09, "asymmetry": 0.82, "Vzz_axis": "at 90° to its shortest bond (to Ta)", "isotope": "17O", "quadrupole_coupling_size_MHz": 1.91, "highest_NQR_line_MHz": 0.521}, "O2": {"Vzz_1e21_V_per_m2": 3.76, "asymmetry": 0.88, "Vzz_axis": "along b (towards a neighbouring Ta)", "isotope": "17O", "quadrupole_coupling_size_MHz": 2.33, "highest_NQR_line_MHz": 0.628}, "O3": {"Vzz_1e21_V_per_m2": -2.6, "asymmetry": 0.25, "Vzz_axis": "at 87° to its shortest bond (to Ta)", "isotope": "17O", "quadrupole_coupling_size_MHz": 1.61, "highest_NQR_line_MHz": 0.477}, "O4": {"Vzz_1e21_V_per_m2": -2.89, "asymmetry": 0.71, "Vzz_axis": "at 74° to its shortest bond (to Ta)", "isotope": "17O", "quadrupole_coupling_size_MHz": 1.79, "highest_NQR_line_MHz": 0.496}, "O5": {"Vzz_1e21_V_per_m2": -3.44, "asymmetry": 0.77, "Vzz_axis": "at 71° to its shortest bond (to Ta)", "isotope": "17O", "quadrupole_coupling_size_MHz": 2.13, "highest_NQR_line_MHz": 0.586}, "O6": {"Vzz_1e21_V_per_m2": 2.97, "asymmetry": 0.34, "Vzz_axis": "at 76° to its shortest bond (to Ta)", "isotope": "17O", "quadrupole_coupling_size_MHz": 1.84, "highest_NQR_line_MHz": 0.54}}}, "ground_state": {"method": "r²SCAN", "program": "dft", "energy_above_hull_meV_per_atom": 13, "magnetic_order": "none"}, "notes_on_the_results": {"notes": ["By Löwdin's projections, O1's p orbital along the axis of Vzz holds 1.70 electrons, and the two across it 1.64 each on average; O2's p orbital along the axis of Vzz holds 1.57 electrons, and the two across it 1.68 each on average; O5's p orbital along the axis of Vzz holds 1.70 electrons, and the two across it 1.62 each on average. These counts move charge from anions to cations, so they compare only between sites with like neighbours, and to about 0.03 electron. In our tests an imbalance of under 0.2 electron followed the gradient poorly.", "Where the asymmetry is near 1, Vzz's sign and axis say little.", "The remaining notes are on the crystal's structure and ground state.", "Another structure of this formula, one from the Materials Project in space group P2_1/m, lies 12 meV per atom below the crystal."]}, "run_times": {"this_property": ["r²SCAN single point with electric field gradients (52 atoms, 90 k-points): 25 s on 16 vCPUs (AMD EPYC).", "r²SCAN single point (52 atoms, 90 k-points): 37 s on 16 vCPUs (AMD EPYC).", "Together these used 17 vCPU-minutes."]}}